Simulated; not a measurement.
{"formula": "ScIr2Al2", "space_group": "P4/mbm", "property": "optical response and colour of a metal", "method": {"name": "r²SCAN", "program": "dft", "known_error": "In our tests on 21 metals, its reflectance near 633 nm missed the measured one by 4 percentage points in the median, but by 19 to 28 in copper, TiN and AuAl₂, and in an earlier test by 38 in VN."}, "notes": ["The spectrum is that of independent particles, without local fields or spin–orbit coupling. The free electrons' damping isn't calculated, but taken as 0.1 eV. The transitions between bands are smeared by 0.1 eV, and their lifetimes, which would smooth peaks and dips, are left out.", "A reflectance is a flat surface's at normal incidence, and the colour is that of its mirror reflection in daylight. They and ε are means over polarisations. The film is free-standing and has that mean ε, and the sunlight is AM1.5G. The sphere is far smaller than the wavelength, and a value for a range is a mean over photon energy.", "These are the figures of the magnetic order that is given, and can change much with that order. The plasma energy and colour can be far off if the moments are false.", "The lowest plasmon is taken as the first energy at which ε₁ rises through zero with an ε₂ under 2, or under 5 if that zero is sharp. The strongest peak of energy loss can lie far higher. Over 8 eV ε₁ often grazes zero, so the plasmon can be many eV wide, and another zero could have counted. Its energy hasn't been tested against measurement."], "caution": "The crystal's structure or ground state is in some doubt; see the notes after the results.", "values": {"unscreened_plasma_energy_of_free_electrons_eV": 4.9, "least_unscreened_plasma_energy_over_polarisations_eV": 4.79, "polarisation_of_plasmon_and_onset": "none, as they are those of the mean ε", "lowest_plasmon_eV": 19.65, "interband_onset_eV": null, "reflectance_percent": {"450 nm": 47, "550 nm": 50, "633 nm": 52, "650 nm": 54}, "permittivity_at_633_nm": {"ε1": -3.1, "ε2": 14}, "interband_ε2": {"0.5 eV": 65, "0.75 eV": 46, "1 eV": 32, "1.25 eV": 23, "1.5 eV": 20, "2 eV": 14, "3 eV": 8.4, "5 eV": 9.0}, "plasmonic_quality_−ε1/ε2_at_633_nm": 0.23, "colour_CIELAB": {"L*": 76, "a*": 0, "b*": 3, "C*": 3}, "sunlight_absorbed_by_an_opaque_piece_percent": 41, "daylight_through_a_10_nm_film_percent": 30, "width_of_hyperbolic_range_eV": 0.0, "absorption_of_a_small_sphere_in_water_um2_per_um3": {"400 to 700 nm": 18, "700 to 1350 nm": 6.2}, "mean_interband_ε2_from_800_to_2500_nm": 35}, "structure": {"cell": {"a": 7.351, "c": 2.831}, "sites": [["Sc", "2a", 0, 0, 0], ["Ir", "4h", 0.1709, 0.6709, 0.5], ["Al", "4g", 0.3741, 0.8741, 0]], "relaxed_in": "r²SCAN", "starting_structure": "a calculated one from the Alexandria database"}, "ground_state": {"method": "r²SCAN", "program": "dft", "energy_above_hull_meV_per_atom": 113, "magnetic_order": "ferromagnetic", "kind_of_order_is_decided_in_this_method": false}, "notes_on_the_results": {"notes": ["The free electrons' plasma energy is 4.90 eV (4.8 across c and 5.1 along c). The mean ε₁ first rises through zero at 3.19 eV, but with an ε₂ of 7.3 that is too damped to count as a plasmon. The lowest zero that is sharp, or has little loss, is the plasmon at 19.65 eV.", "Up to 8 eV, the mean ε₂ of the transitions between bands has local peaks of 9.6 at 3.7 eV and 9.9 at 5.6 eV. It is already over 1 at 0.3 eV, the lowest energy that is looked at, so no onset is given. A clear window, in which it stays under 1 just above the plasmon, is looked for only where the plasmon lies under 5 eV.", "At 633 nm, by axis, ε is −5.3 + 15i across c and 1.2 + 12i along c. Depending on the polarisation, it reflects 57% across c and 43% along c, a contrast of 14 points.", "The absorption of a small sphere of it in water has no strong, clear peak between 0.5 and 5 eV, but rises to 39 μm² per μm³ by 5 eV. The sphere's plasmon needs ε₁ near −3.5 and a small ε₂.", "From 1.33 eV to 3.92 eV, ε₁ is negative for one polarisation and positive for another, and that is the widest of several such stretches. But to count as hyperbolic it has to be larger in size than ε₂ in both, and no such range is 0.05 eV wide. Within that stretch it comes nearest at 2.96 eV, where ε is −5.6 + 11i across c and 5.5 + 4.7i along c.", "The remaining notes are on the crystal's structure and ground state.", "The magnetic order is undecided, since the lowest states are too close to rank with confidence. DFT often gives a metal weak moments that the real one lacks, so this one's may not be real."]}, "run_times": {"this_property": ["r²SCAN single point with independent-particle optics (10 atoms, 576 k-points, 144-point k-mesh for the optics, 133 bands, k·p interpolation between the k-points, spin-polarised): 2.5 min on 4 vCPUs (AMD EPYC)."]}}